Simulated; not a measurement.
{"material": "amorphous Si₅₁B₃₇P₁₂ oxide", "nominal_atomic_percent": {"B": 12.87, "O": 65.22, "P": 4.17, "Si": 17.74}, "how_its_cells_were_made": "The learned potential PET-MAD-S 1.6 cooled 6 melts of about 100 atoms (starting temperature 4200 to 4500 K) at 120 K/ps, with its pressure corrected to DFT's, to 45% of their starting temperature, and then to 300 K in a few ps. VASP, in r²SCAN+rVV10 without spin, then relaxed each glass's atoms and volume at 0 K. Springs kept the hot anions from pairing. So fast a quench leaves more disorder than a real glass has, and the composition may really crystallise or unmix.", "cells": 6, "density": {"method": "The volume that VASP's r²SCAN+rVV10 gave after the learned potential's quench.", "known_error": "It was 4% from the measured density (root mean square) in 45 oxide glasses and dense films.", "g_per_cm3": 2.18}, "thermal_conductivity": {"method": "Calculated by the harmonic theory of Allen and Feldman, in r²SCAN+rVV10 without spin, by our plane-wave PAW DFT code. That relaxed each cell's atoms again at its volume, to 0.003 eV/Å, and found its force constants by perturbation theory, at 500 eV and Γ. They were interpolated to 4×4×4 wavevectors, with the long-ranged forces of the Born charges. A mode's diffusivity sums its couplings to the others by the heat flux, and we gave that sum's delta function a Gaussian's standard deviation of 1.7 to 1.8 meV, which is four spacings of the lower half of the modes. The modes have Bose–Einstein statistics, and the structure is frozen at every temperature. Anharmonicity, the long free paths of sound waves, any electrons' heat and a film's interfaces are left out.", "known_error": "It usually reads low, and it failed its check on films. For about 55 bulk oxide glasses at room temperature, it gave a median 0.8 of the measured value, and 0.65 to 1.1 for eight in ten. About a quarter of those were measured as diffusivities, which we multiplied by our own heat capacities. For 19 oxide and nitride films the median was 0.8 too, but that range was 0.5 to 1.6, and it predicted the changes between one laboratory's films no better than assuming none. In–Zn and In–Ga–Zn oxides read 0.45 to 0.75, and no oxide of Hf or Zr could be checked. Other temperatures are nearly unchecked, and the cold values can be much lower still, as Si₃N₄'s was at 100 K.", "numerical_tests": "In tests on three to fourteen oxide cells each, other k-points, a higher cutoff or HSE06 moved the value at 300 K by under 2%. Twice the atoms moved Al₂O₃'s by 2%, and SiO₂'s by −1 ± 8%. VASP's force constants, with our own sum, agreed within 3% in two cells.", "cautions": ["Some of these results are doubtful; see the notes after them."], "at_300_k_w_per_m_k": 0.767, "its_standard_error_over_the_cells": 0.03, "by_cell_at_300_k_w_per_m_k": {"1": 0.784, "2": 0.794, "3": 0.768, "4": 0.658, "5": 0.853, "6": 0.748}, "thermal_diffusivity_at_300_k_mm2_per_s": 0.458, "by_temperature_w_per_m_k": {"100 K": 0.384, "150 K": 0.525, "200 K": 0.628, "250 K": 0.706, "300 K": 0.767, "400 K": 0.856, "500 K": 0.915, "600 K": 0.955}, "notes_on_the_results": {"cautions": ["In cells 2 and 3, some interpolated modes away from Γ are imaginary, and are left out."]}}, "minimum_thermal_conductivity": {"method": "Cahill and Pohl's formula, for comparison, with the speeds of sound from Voigt's averages of VASP's r²SCAN+rVV10 elastic constants. For those a learned potential proposed how the ions follow a strain.", "known_error": "For about 75 oxides and nitrides, the value at 300 K was a median 1.0 times the measured one, and 0.7 to 1.6 for eight in ten. Such cells' Young's moduli average about a fifth under the measured ones, so the speeds are probably a tenth low.", "longitudinal_and_transverse_speeds_km_per_s": [4.94, 2.99], "at_300_k_w_per_m_k": 0.95, "at_high_temperature_w_per_m_k": 1.1}, "thermodynamics": {"method": "Our harmonic sums over the same r²SCAN+rVV10 modes of our DFT code, at constant volume.", "known_error": "They weren't checked against measurements. They leave out anharmonicity, expansion, the glass transition and the configurational entropy.", "heat_capacity_j_per_g_k": {"100 K": 0.28, "150 K": 0.428, "200 K": 0.559, "250 K": 0.671, "300 K": 0.769, "400 K": 0.923, "500 K": 1.03, "600 K": 1.11}, "vibrational_entropy_at_300_k_j_per_k_and_mole_of_atoms": 13.7, "zero_point_energy_mev_per_atom": 114.0}, "vibrations": {"method": "Our sums over the same harmonic r²SCAN+rVV10 modes and Allen–Feldman diffusivities of our DFT code, with the cells pooled. A participation ratio is 1 where all atoms share a mode's energy equally.", "known_error": "They weren't checked against measurements. In four cells of various glasses, VASP's wavenumbers agreed within about 5 cm⁻¹ (root mean square). So small a cell describes the lowest band poorly, and overstates a localised mode's participation ratio.", "columns": ["per cent of the modes", "their mean diffusivity in mm²/s", "per cent of the conductivity at 300 K", "their mean participation ratio at Γ", "per cent of the infrared intensity at Γ, by the Born charges of every cell"], "by_wavenumber_per_cm": {"0 to 100": [7.1, 0.794, 21.8, 0.45, 0.0], "100 to 200": [10.5, 0.627, 24.7, 0.44, 0.1], "200 to 300": [9.8, 0.51, 17.3, 0.44, 0.5], "300 to 400": [10.8, 0.415, 13.9, 0.45, 2.2], "400 to 500": [10.5, 0.327, 9.3, 0.43, 6.5], "500 to 600": [6.3, 0.266, 3.8, 0.36, 3.9], "600 to 700": [7.6, 0.247, 3.4, 0.26, 3.4], "700 to 800": [5.4, 0.3, 2.4, 0.32, 3.7], "800 to 900": [4.8, 0.156, 0.9, 0.21, 4.5], "900 to 1000": [5.0, 0.113, 0.5, 0.17, 8.8], "1000 to 1100": [6.0, 0.187, 0.7, 0.17, 22.1], "1100 to 1200": [5.9, 0.225, 0.6, 0.19, 14.7], "1200 to 1300": [3.2, 0.181, 0.2, 0.14, 7.2], "1300 to 1400": [3.7, 0.216, 0.2, 0.11, 13.2], "1400 to 1500": [2.6, 0.244, 0.1, 0.09, 7.3], "1500 to 1600": [0.7, 0.136, 0.0, 0.04, 1.6], "1600 to 1700": [0.1, 0.062, 0.0, 0.03, 0.2]}}, "dielectric_response": {"method": "Perturbation theory in r²SCAN+rVV10 by our DFT code, on a shifted 2×2×2 mesh, with the ions' part from the harmonic modes at Γ. One soft mode can dominate that part in a cell, so these are medians over every cell.", "known_error": "These weren't themselves checked against measurements. In 356 oxide cells both constants were a median 2% above those of a method in VASP, whose static constant erred by about 25% against measured oxides. That one was 1.6 to 1.8 times too high for five of nine films with much La or Zr, and only 0.4 to 0.6 of the four highest measured constants, those of Nb₂O₅, SrTa₂O₆, LaLuO₃ and a bismuth borate.", "electronic_dielectric_constant": 2.18, "static_dielectric_constant": 3.88, "mean_born_charges_e": {"B": 2.29, "O": -1.57, "P": 3.46, "Si": 3.27}}, "run_times": ["r²SCAN+rVV10 relaxation, perturbation theory with a field and Allen–Feldman sums in our DFT code, 6 runs (98 to 103 atoms): 343 to 629 s each on 16 vCPUs (AMD EPYC)."]}